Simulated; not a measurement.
{"formula": "Sn4BiSb2", "space_group": "R-3m", "property": "plasma frequency and Fermi velocity", "method": {"name": "r²SCAN+rVV10", "program": "The DFT code and BoltzTraP2 26.3.1", "known_error": "In our tests on 28 metals, its plasma frequencies missed the measured ones by 13% in the median and were mostly too high, most of all in the magnets Fe and FeSn, at 1.7 and 2.6 times the measured."}, "notes": ["BoltzTraP2 interpolated the bands from 1914 irreducible k-points. The sums over the Fermi surface are at 300 K, without spin–orbit coupling. The plasma frequency is Drude's, unscreened. All electrons are taken to have one mean free path λ, which isn't calculated. Correlations that make electrons heavier are left out."], "values": {"plasma_frequency_eV": 5.92, "rms_fermi_velocity_1e5_m_per_s": 11.1, "resistivity_times_mean_free_path_1e-16_ohm_m2": 16.6, "lowest_plasma_frequency_eV": 4.8, "highest_plasma_frequency_eV": 6.4, "resistivity_times_mean_free_path_along_best_axis_1e-16_ohm_m2": 14.5, "resistivity_times_mean_free_path_along_worst_axis_1e-16_ohm_m2": 23.6}, "structure": {"cell": {"a": 4.36, "c": 37.754}, "sites": [["Sn", "6c", 0, 0, 0.14], ["Sn", "6c", 0, 0, 0.2849], ["Bi", "3a", 0, 0, 0], ["Sb", "6c", 0, 0, 0.4313]], "relaxed_in": "r²SCAN+rVV10", "starting_structure": "a calculated one from the Open Quantum Materials Database"}, "ground_state": {"method": "r²SCAN+rVV10", "program": "dft", "energy_above_hull_meV_per_atom": 36, "magnetic_order": "none"}, "notes_on_the_results": {"notes": ["The plasma frequency is 6.40 eV in the ab plane and 4.80 along c, with a root mean square of 5.92. On their own k-mesh, these sums have 0.32 states per eV and atom at the Fermi level.", "The resistivity times λ is 14.5 × 10⁻¹⁶ Ω m² in the ab plane and 23.6 along c, with a harmonic mean of 16.6."]}, "run_times": {"this_property": ["r²SCAN+rVV10 single point with band energies (7 atoms, 338 k-points, bands at 49 k-points): 21 s on 4 vCPUs (AMD EPYC).", "r²SCAN+rVV10 single point with band energies, 8 runs (7 atoms, 338 k-points): from 9 s (bands at 111 k-points) to 63 s (bands at 1,914 k-points) on 16 vCPUs (AMD EPYC), summing to 2.7 min.", "BoltzTraP2, band interpolation and Boltzmann transport, 5 runs (7 atoms, 7 bands): from 11 s (49 irreducible k-points) to 35 s (1,914 irreducible k-points) on 4 vCPUs (AMD EPYC), summing to 86 s.", "Together these used 51 vCPU-minutes."]}}